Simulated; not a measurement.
{"formula": "LaRh2P2", "space_group": "P4/nmm", "property": "Bader charges", "method": {"name": "r²SCAN, with Bader's analysis of the density", "program": "our DFT code", "known_error": "In our tests on over 100 crystals, our DFT code's and VASP's mean charges of an element differed by 0.01 e in the median, and by about 0.3 e at most, in perchlorates, where our DFT code's match a calculation with all the electrons."}, "notes": ["Sites are numbered by element in the order of the structure's list, and are given only where an element's atoms differ by 0.05 e or more.", "A Bader charge is not an oxidation state: in a salt it's usually smaller, and in an alloy it also counts how the atoms share the space.", "Our own script averages the atoms' charges, and gives any maximum of the density on a bond between two like atoms of a non-metal or metalloid to those atoms.", "Electrons between the atoms, as in an electride, count as an atom's unless the density has a maximum there."], "values": {"mean_charges_e": {"La": 1.59, "Rh": -0.36, "P": -0.44}, "charges_of_unlike_sites_e": {"Rh1": -0.28, "Rh2": -0.43, "P1": -0.33, "P2": -0.54}, "mean_basin_volumes_Å3": {"La": 19.5, "Rh": 16.8, "P": 15.8}}, "structure": {"origin_choice": 2, "cell": {"a": 4.201, "c": 9.608}, "sites": [["La", "2c", 0.25, 0.25, 0.258], ["Rh", "2a", 0.75, 0.25, 0], ["Rh", "2c", 0.25, 0.25, 0.6094], ["P", "2b", 0.75, 0.25, 0.5], ["P", "2c", 0.25, 0.25, 0.8631]], "relaxed_in": "r²SCAN", "starting_structure": "a calculated one from the Materials Project"}, "ground_state": {"method": "r²SCAN", "program": "our DFT code", "energy_above_hull_meV_per_atom": 2, "magnetic_order": "none"}, "run_times": {"this_property": ["Our DFT code, r²SCAN single point with Bader charges (10 atoms, 576 k-points): 35 s on 4 vCPUs (Intel Xeon)."]}}